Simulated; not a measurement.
{"formula": "Fr3(B12H12)At", "space_group": "R-3m", "property": "refractive index and optical absorption", "method": {"name": "r²SCAN with spin–orbit coupling, by independent particles, with the shift that would give HSE06's gap without the coupling, and without excitons, local fields or phonons", "program": "dft", "known_error": "In our tests it missed 15 measured gaps of compounds of Tl, Pb or Bi by 0.4 eV on average, mostly too low, and eight refractive indices were 4% too high."}, "notes": ["Each transition is smeared by 0.1 eV, which limits how well an onset is placed.", "The onsets rest on HSE06's gap, which is too narrow in such halides, and leave out excitons, which lower a real edge and so take back part of that error. In our tests on five, that gap lay from 1.5 eV under the measured edge of absorption to 0.3 above it.", "The remaining notes are on the crystal's structure and ground state.", "Nearly all the compounds of At and Fr from which the hull is built are copies of like elements' compounds, so a missing competing phase is likelier than usual.", "Spin–orbit coupling, left out unless a result names it, is strong in At. In our r²SCAN tests it raised four astatides' formation energies by 0.2 eV per At atom, lowered KAtF₄'s by as much, and narrowed the astatides' gaps by up to 0.9 eV.", "The gap in r²SCAN is typically 20 to 30% too narrow, by our tests.", "With spin–orbit coupling a gap in r²SCAN is usually too narrow, so it needn't be nearer the real one than the gap without."], "structure": {"cell": {"a": 11.024, "c": 12.233}, "sites": [["Fr", "9d", 0.5, 0, 0.5], ["B", "18h", 0.0538, 0.9462, 0.3901], ["B", "18h", 0.087, 0.913, 0.526], ["H", "18h", 0.0922, 0.9078, 0.3125], ["H", "18h", 0.1488, 0.8512, 0.5449], ["At", "3a", 0, 0, 0]], "relaxed_in": "r²SCAN", "starting_structure": "a guess, made by putting other elements into another crystal's structure, with its cell estimated from like compounds, by learned potentials and a fit to DFT's volumes"}, "values": {"refractive_index_at_long_wavelengths": 1.8, "electronic_permittivity": 3.25, "refractive_index_at_589_nm": 1.84, "refractive_index_at_589_nm_by_polarisation": {"across c": 1.84, "along c": 1.83}, "birefringence_at_long_wavelengths": 0.008, "birefringence_at_589_nm": 0.011, "abbe_number": 31, "onset_of_direct_absorption_at_1_per_μm_eV": 4.12, "onset_above_band_gap_eV": 0.07, "onset_of_direct_absorption_at_10_per_μm_eV": 5.31, "direct_absorption_at_589_nm_per_μm": 0, "efficiency_of_an_ideal_solar_cell_0.5_μm_thick_by_direct_absorption_percent": 0.0}, "ground_state": {"method": "r²SCAN", "program": "dft", "energy_above_hull_meV_per_atom": 4, "magnetic_order": "none"}, "notes_on_the_results": {"notes": ["Every transition is moved up by 0.46 eV, which without the coupling would make the least direct gap 4.75 eV, as in HSE06. The coupling narrows r²SCAN's least direct gap by 0.70 eV, to 3.58 eV, which the shift makes 4.05 eV. It narrows r²SCAN's band gap by 0.70 eV, and the same change turns the 4.75 eV in HSE06 into 4.05 eV.", "The polarisations' onsets lie close together: their spread, from where one reaches 1 per μm to where all do, is 0.08 eV.", "Up to 11 eV, the mean ε₂, smoothed by 0.1 eV, has peaks of 8.0 at 8.0 eV and 3.7 at 9.5 eV.", "Without the coupling, by the same functional and shift, absorption would reach 1 per μm at 4.80 eV, which is 0.05 eV above its band gap of 4.75 eV; the index at 589 nm would be 1.83; the Abbe number would be 34.1; a film's efficiency would be 0.0%."]}, "run_times": {"this_property": ["HSE06 single point with band energies (28 atoms, 3×3×3 k-mesh, bands at 2 k-points): 30 s on 32 vCPUs (Intel Xeon).", "r²SCAN+SOC single point with band energies (28 atoms, 3×3×3 k-mesh, with a search for the band edges over many further k-points): 4.0 min on 16 vCPUs (Intel Xeon).", "r²SCAN+SOC single point with independent-particle optics (28 atoms, 80 k-points, 2,160-point k-mesh for the optics, 178 empty bands): 64 min on 32 vCPUs (Intel Xeon).", "r²SCAN single point with independent-particle optics (28 atoms, 80 k-points, 2,160-point k-mesh for the optics, 89 empty bands): 5.9 min on 16 vCPUs (Intel Xeon).", "r²SCAN single point with independent-particle optics (28 atoms, 54 k-points, 89 empty bands, k·p interpolation between the k-points): 20 min on 4 vCPUs (Intel Xeon).", "Together these used 38 vCPU-hours."]}}